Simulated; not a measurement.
{"formula": "MnPtCl6", "space_group": "C2", "property": "band gap and magnetic moments under pressure", "method": {"name": "r²SCAN+U+rVV10 (U = 1.7 eV on Mn), from cells of slightly less and more volume with the shape and atoms relaxed, at 0 K", "program": "dft", "known_error": "In our tests of r²SCAN on nine mostly stiff crystals without moments, the gap's dE/d ln V was on average 1.0 eV from the measured one and its dE/dP 7 meV per GPa, though a soft crystal's error per GPa can be many times that, and those tests say nothing of a magnet's slopes."}, "notes": ["Its molecules, chains or layers are only weakly bound to one another, so the modulus, and any slope per GPa, is rough.", "The slopes leave out spin–orbit coupling, which can change them.", "The remaining notes are on the crystal's structure and ground state.", "In our tests on five chlorides and bromides, the gap in r²SCAN with a U was up to 1.5 eV too narrow.", "r²SCAN+U+rVV10 can choose the wrong magnetic order, or give one to a crystal that really has none."], "caution": "The crystal's structure or ground state is in some doubt; see the notes after the results.", "structure": {"cell": {"a": 6.214, "b": 10.696, "c": 6.085, "beta": 109.38}, "sites": [["Mn", "2a", 0, 0, 0], ["Pt", "2a", 0, 0.6664, 0], ["Cl", "4c", 0.2246, 0.821, 0.2392], ["Cl", "4c", 0.2321, 0.5136, 0.2372], ["Cl", "4c", 0.232, 0.6648, 0.7674]], "relaxed_in": "r²SCAN+U+rVV10 (U = 1.7 eV on Mn)", "starting_structure": "a guess, made by putting other elements into another crystal's structure, and relaxing or resizing it with learned potentials"}, "values": {"gap_slope_with_pressure_meV_per_GPa": -150, "gap_slope_with_log_volume_eV": 2.68, "least_direct_gap_slope_with_log_volume_eV": 1.47, "log_moment_slope_with_log_volume": 0.0, "hydrostatic_bulk_modulus_GPa": 17.8}, "ground_state": {"method": "r²SCAN+U+rVV10", "program": "dft", "energy_above_hull_meV_per_atom": 0, "band_gap_eV": 1.54, "band_gap_with_spin_orbit_eV": 1.57, "magnetic_order": "ferromagnetic", "kind_of_order_is_decided_in_this_method": false}, "notes_on_the_results": {"notes": ["With 2% less and more volume (steps of 0.02 in ln V), and the shape and atoms relaxed, in the same magnetic order, the pressure changes by +0.39 and −0.32 GPa, which is a bulk modulus of 17.8 GPa. Each 1% of volume changes a by 0.19%, b by 0.22% and c by 0.52%, and the angles too.", "The r²SCAN+U+rVV10 gap changes by −54 meV when squeezed and by +53 meV when stretched, so dE/d ln V is 2.68 eV and dE/dP is −150.2 meV per GPa.", "The least direct gap changes by −29 meV when squeezed and by +29 meV when stretched, so its dE/d ln V is 1.47 eV and its dE/dP is −82.4 meV per GPa.", "The integral of the spin density's size, which is 0.63 μB per atom, changes by 0.00% when squeezed and by 0.00% when stretched, so d ln m/d ln V is 0.00. The net moment doesn't change.", "The remaining notes are on the crystal's structure and ground state.", "The magnetic order is undecided, since the lowest states are too close to rank with confidence.", "The gap depends on the order: in r²SCAN+U+rVV10 and on the same k-points, another state, with opposed spins and no net moment, has a gap that is 0.14 eV wider."]}, "run_times": {"this_property": ["r²SCAN+U+rVV10 relaxation in a fixed cell, 7 runs (8 atoms, 6×6×6 k-mesh, spin-polarised): from 26 s to 44 s (both of those: 4 steps) on 16 vCPUs (Intel Xeon), summing to 4.0 min.", "r²SCAN+U+rVV10 single point with band energies, 3 runs (8 atoms, 6×6×6 k-mesh, spin-polarised): from 20 s (bands at 52 k-points) to 31 s (bands at 56 k-points) on 16 vCPUs (Intel Xeon), summing to 71 s.", "Together these used 83 vCPU-minutes."]}}